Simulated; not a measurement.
{"formula": "LiInSnSe4", "space_group": "I-4", "property": "Bader charges", "method": {"name": "r²SCAN+rVV10, with Bader's analysis of the density", "program": "our DFT code", "known_error": "In our tests on over 100 crystals, our DFT code's and VASP's mean charges of an element differed by 0.01 e in the median, and by about 0.3 e at most, in perchlorates, where our DFT code's match a calculation with all the electrons."}, "notes": ["A Bader charge is not an oxidation state: in a salt it's usually smaller, and in an alloy it also counts how the atoms share the space.", "Our own script averages the atoms' charges, and gives any maximum of the density on a bond between two like atoms of a non-metal or metalloid to those atoms.", "The values leave out spin–orbit coupling.", "The remaining notes are on the crystal's structure and ground state.", "The gap in r²SCAN+rVV10 is typically 20 to 30% too narrow, by our tests."], "structure": {"cell": {"a": 5.919, "c": 11.111}, "sites": [["Li", "2a", 0, 0, 0], ["In", "2b", 0, 0, 0.5], ["Sn", "2c", 0, 0.5, 0.25], ["Se", "8g", 0.2345, 0.2579, 0.8663]], "relaxed_in": "r²SCAN+rVV10", "starting_structure": "a calculated one, made by putting other elements into a structure from the Materials Project or the Crystallography Open Database and relaxing it with the learned potential PET-OMat"}, "values": {"mean_charges_e": {"Li": 0.88, "In": 1.13, "Sn": 1.28, "Se": -0.82}, "mean_basin_volumes_Å3": {"Li": 3.8, "In": 20.9, "Sn": 21.3, "Se": 37.2}}, "ground_state": {"method": "r²SCAN+rVV10", "program": "our DFT code", "energy_above_hull_meV_per_atom": 30, "magnetic_order": "none"}, "run_times": {"this_property": ["Our DFT code, r²SCAN+rVV10 single point with Bader charges (7 atoms, 200 k-points): 42 s on 4 vCPUs (Intel Xeon)."]}}